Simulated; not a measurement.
{"formula": "Zr2CSb", "space_group": "P6_3/mmc", "property": "phonon-limited electrical resistivity", "method": {"name": "Harmonic phonons and their coupling to the electrons by linear response in PBEsol, with spin–orbit coupling, and then the Boltzmann equation, whose result our own script scales to the converged plasma energy", "program": "dft", "known_error": "In our tests on 16 heavy metals it gave 0.6 to 1.3 times the measured resistivities, and typically 0.85 times."}, "notes": ["The mesh of phonons stands for a supercell 14 Å wide. The electrons' smearing of 0.4 eV, with which the phonons were calculated, can hide a weak charge-density wave. For the sums over the Fermi surface, the phonons and their coupling were interpolated onto a much denser mesh.", "The resistivity that is given without an axis is the inverse of the conductivity's mean over directions, the mean free path is a mean too, and the plasma energy a root mean square.", "The wire is a square one along the best of three directions at right angles, whose walls scatter every electron diffusely. Wires in other directions may differ: in our two tests on cubic metals, they gave up to 7% more in NiAl, and about twice as much in ReO₃.", "In our tests on 19 superconductors, which were without spin–orbit coupling, λ in PBEsol missed the value inferred from experiment by a factor of 1.4 on average.", "It's in PBEsol since we don't run r²SCAN's linear response with spin–orbit coupling."], "caution": "Some of these results are doubtful; see the notes after them.", "values": {"resistivity_300K_microohm_cm": 23, "resistivity_by_axis_300K_microohm_cm": {"a": 20, "c": 33}, "resistivity_rise_300K_percent_per_K": 0.38, "resistivity_77K_microohm_cm": 3.4, "resistivity_of_8nm_wire_along_best_of_three_axes_300K_microohm_cm": 31, "current_weighted_mean_free_path_300K_nm": 5.7, "drude_lifetime_300K_fs": 8.8, "electronic_thermal_conductivity_by_wiedemann_franz_300K_W_per_m_K": 32, "plasma_energy_eV": 5.0, "plasma_energy_by_axis_eV": {"a": 5.4, "c": 4.0}, "root_mean_square_fermi_speed_1e6_m_per_s": 0.57, "states_of_both_spins_at_fermi_level_per_eV_per_atom": 0.51, "electron_phonon_coupling_lambda": 0.5, "transport_electron_phonon_coupling": 0.52, "phonon_energy_below_which_half_of_the_transport_coupling_lies_meV": 17, "phonon_energy_below_which_half_of_the_resistivity_at_77K_lies_meV": 13}, "structure": {"cell": {"a": 3.459, "c": 13.926}, "sites": [["Zr", "4f", "1/3", "2/3", 0.5876], ["C", "2a", 0, 0, 0], ["Sb", "2c", "1/3", "2/3", 0.25]], "relaxed_in": "r²SCAN", "starting_structure": "a calculated one, made by putting other elements into a structure from the Materials Project or the Crystallography Open Database and relaxing it with the learned potential PET-OMat"}, "ground_state": {"method": "r²SCAN", "program": "dft", "energy_above_hull_meV_per_atom": 13, "magnetic_order": "none"}, "notes_on_the_results": {"notes": ["The values aren't for the structure given, but for the one to which it relaxes again in PBEsol without spin–orbit coupling, where its volume is 3.0% smaller.", "In μΩ cm, the resistivity is 1207 times the transport coupling, λ_tr, over the square of the plasma energy in eV, times 0.92 for how fully 300 K excites the phonons, and times 0.97 for the rest: the current favours the states that scatter least, and the bands change within kT of the Fermi level. The rise with temperature and the value at 77 K are by Ziman's formula, which at 77 K lay 10 to 80% above the full Boltzmann equation in our tests.", "The mean free path isn't scaled to the converged plasma energy, and its convergence with the mesh for the Fermi surface wasn't checked. With an eighth of the points on the mesh for the Fermi surface, the resistivity comes out within 1%, and the wire's differs by under 1%. The full mesh's density of states is within 3% of the converged one. The phonons' own mesh wasn't refined. At q = (0, 0, 0.5) and q = (0.5, 0, 0.5) in the reciprocal axes of the cell that is given, where a distortion would double the primitive cell, the phonons are merely interpolated, so an instability there could be missed."]}, "run_times": {"this_property": ["PBEsol single point, 2 runs (8 atoms): 7 s (98 k-points) and 11 s (900 k-points) on 4 vCPUs (Intel Xeon).", "PBEsol relaxation (8 atoms, 363 k-points, 5 steps): 3 s on one H100 GPU.", "PBEsol+SOC DFPT electron–phonon coupling with its ground state, Boltzmann resistivity and Eliashberg equations (8 atoms, 128 k-points, 16-point q-mesh, 3,456-point fine k- and q-mesh): 17 min on 60 vCPUs (Intel Xeon).", "Together these used 17 vCPU-hours and 3 s of an H100."]}}